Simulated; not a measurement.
{"formula": "Rh5B4", "space_group": "P6_3/mmc", "property": "surface energy and work function", "of": {"face": "(1 0 -1 1)", "termination": "Rh, with Rh (out of RhB) at 0.58 Å, B at 0.77 Å, B at 1.09 Å, B (out of RhB) at 1.39 Å, Rh at 1.61 Å, B at 1.71 Å and Rh at 2.09 Å beneath it as cut"}, "method": {"name": "r²SCAN on a slab", "program": "dft", "known_error": "In our r²SCAN tests, work functions were 0.2 eV too low on average and up to 0.7 (37 faces of 16 crystals), and five elements' mean surface energies within 21% of measurement; compounds' are untested."}, "notes": ["The surface stress is rough: in our test on one face of a metal, it went from 0.8 to 1.9 N/m with the mesh and the thickness.", "The cut isn't flat, but goes round some atoms.", "The cut breaks 27.9 Rh–Rh (2.72 to 2.83 Å) and 23.5 Rh–B (2.07 to 2.29 Å) bonds per nm², for the two new faces together.", "The slab is bare and stoichiometric. A learned potential (PET-OMat) chose its cut and starting positions, from which r²SCAN relaxed it. A reconstruction may have been missed, and no other thickness was tried."], "values": {"surface_energy_J_per_m2": 2.6, "work_function_eV": 4.64, "tensile_surface_stress_averaged_over_directions_N_per_m": 4.3, "outer_atoms_move_out_from_slab_middle_A": {"Rh": -0.12}}, "structure": {"cell": {"a": 3.318, "c": 20.298}, "sites": [["Rh", "2c", "1/3", "2/3", 0.25], ["Rh", "4e", 0, 0, 0.1476], ["Rh", "4f", "1/3", "2/3", 0.0474], ["B", "4f", "1/3", "2/3", 0.5859], ["B", "4f", "1/3", "2/3", 0.6963]], "relaxed_in": "r²SCAN", "starting_structure": "a measured one from the Crystallography Open Database", "slab": {"atoms": 72, "thickness_A": 11.4, "surface_cell": {"a": 3.32, "b": 20.57, "gamma": 85.4}}}, "ground_state": {"method": "r²SCAN", "program": "dft", "energy_above_hull_meV_per_atom": 0, "magnetic_order": "none"}, "run_times": {"this_property": ["The learned potential PET-OMat, first guess at the structure, which DFT may not use (18 atoms): 8 s on 4 vCPUs (AMD EPYC).", "The learned potential PET-OMat, screening and relaxations of candidate slabs, 4 runs: from 2.0 min (at most 112 atoms, 1 face) to 7.9 min (at most 185 atoms, 7 faces) on 16 vCPUs (AMD EPYC), summing to 15 min.", "r²SCAN relaxation in a fixed cell, 4 runs (cell with vacuum): from 10 s (18 atoms, 121 k-points, 5 steps) to 2.2 min (72 atoms, 22 k-points, 6 steps) on 16 vCPUs (AMD EPYC), summing to 4.6 min.", "r²SCAN single point, 7 runs: from 9 s (18 atoms, 289 k-points, cell with vacuum) to 1.9 min (72 atoms, 51 k-points, cell with vacuum) on 16 vCPUs (AMD EPYC), summing to 6.1 min.", "Together these used 6.7 vCPU-hours.", "These runs were for 4 cuts of its faces together."]}}